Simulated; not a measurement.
{"formula": "C7H8MnO7", "space_group": "P3_221", "property": "band gap and magnetic moments under pressure", "method": {"name": "r²SCAN+rVV10, from cells of slightly less and more volume with the shape and atoms relaxed, at 0 K", "program": "dft", "known_error": "In our tests of r²SCAN on nine mostly stiff crystals without moments, the gap's dE/d ln V was on average 1.0 eV from the measured one and its dE/dP 7 meV per GPa, though a soft crystal's error per GPa can be many times that, and those tests say nothing of a magnet's slopes."}, "notes": ["The remaining notes are on the crystal's structure and ground state.", "Without a U, the gap in r²SCAN+rVV10 of a compound with moments on an open d shell can be several times too narrow.", "r²SCAN+rVV10 can choose the wrong magnetic order, or give one to a crystal that really has none."], "structure": {"cell": {"a": 9.017, "c": 10.733}, "sites": [["Mn", "3a", 0.0305, 0, "2/3"], ["H", "6c", 0.0734, 0.4736, 0.6394], ["H", "6c", 0.128, 0.7492, 0.5506], ["H", "6c", 0.1835, 0.7967, 0.3609], ["H", "6c", 0.3024, 0.736, 0.4178], ["C", "3b", 0.2587, 0, "1/6"], ["C", "3b", 0.4221, 0, "1/6"], ["C", "3b", 0.7297, 0, "1/6"], ["C", "6c", 0.0411, 0.5185, 0.7233], ["C", "6c", 0.0448, 0.6741, 0.725], ["O", "3b", 0.8765, 0, "1/6"], ["O", "6c", 0.0551, 0.2196, 0.9295], ["O", "6c", 0.088, 0.7837, 0.6274], ["O", "6c", 0.1869, 0.7158, 0.421]], "relaxed_in": "r²SCAN+rVV10", "starting_structure": "a measured one from the Crystallography Open Database"}, "values": {"gap_slope_with_pressure_meV_per_GPa": -122, "gap_slope_with_log_volume_eV": 3.75, "least_direct_gap_slope_with_log_volume_eV": 3.71, "log_moment_slope_with_log_volume": 0.07, "hydrostatic_bulk_modulus_GPa": 30.7}, "ground_state": {"method": "r²SCAN+rVV10", "program": "dft", "energy_above_hull_meV_per_atom": 163, "band_gap_eV": 2.36, "magnetic_order": "antiferromagnetic"}, "notes_on_the_results": {"notes": ["With 2% less and more volume (steps of 0.02 in ln V), and the shape and atoms relaxed, in the same magnetic order, the pressure changes by +0.63 and −0.60 GPa, which is a bulk modulus of 30.7 GPa. Each 1% of volume changes a by 0.24% and c by 0.53%.", "The r²SCAN+rVV10 gap changes by −72 meV when squeezed and by +78 meV when stretched, so dE/d ln V is 3.75 eV and dE/dP is −122.2 meV per GPa.", "The least direct gap changes by −71 meV when squeezed and by +77 meV when stretched, so its dE/d ln V is 3.71 eV and its dE/dP is −121.0 meV per GPa.", "The integral of the spin density's size, which is 0.21 μB per atom, changes by −0.14% when squeezed and by +0.14% when stretched, so d ln m/d ln V is 0.07."]}, "run_times": {"this_property": ["r²SCAN+rVV10 relaxation in a fixed cell, 5 runs (138 atoms, 36 k-points, spin-polarised): from 3.1 min (4 steps) to 6.4 min (9 steps) on 16 vCPUs (AMD EPYC), summing to 22 min.", "r²SCAN+rVV10 single point with band energies, 3 runs (138 atoms, 36 k-points, bands at 14 k-points, spin-polarised): 89 s to 1.9 min each on 16 vCPUs (AMD EPYC), summing to 5.0 min.", "Together these used 7.3 vCPU-hours."]}}